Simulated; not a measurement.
{"formula": "K2NaYCl6", "space_group": "P2_1/c", "property": "orbital make-up of the electronic states", "method": {"name": "r²SCAN+rVV10, with Löwdin's projections of the states", "program": "our DFT code", "known_error": "In our tests on 61 crystals, our DFT code and VASP agreed within 0.05 eV on a centre and 1 point on a share nine times in ten, but another choice of orbitals often changes a share by 10 to 60% of itself, and typically moves a centre by 0.1 eV, or by 0.3 for an early metal's d and 0.7 for a metal's p."}, "notes": ["Our DFT code projects the states on free atoms' orbitals, made orthogonal by Löwdin's method, and our own script averages over energy, so counts and shares are approximate.", "A shell's centre is the mean energy of the middle 80% of its filled states, over all its element's atoms, and its marks are the means around their 10% and 90% points. Its count includes its share of the bonds, so a formally empty shell has one too.", "Energies are from the valence-band top, and states are counted down to −17 eV. A shell may have gaps between its marks, so its centre is a mean and needn't be a level. Weight in a distant band can pull a mark far out, and the centre too.", "The shares of the highest filled and the lowest empty state are means over any states that are degenerate with them. Those within 0.3 eV can differ, since a flatter band nearby can outweigh that state.", "The rest of the states lies in shells that aren't named, such as most elements' outer s, or in no orbital, as between the atoms. Most metals' empty p shells aren't projected on, so their neighbours' counts and shares take in part of that weight.", "The d shell of Y is wide enough to take in part of the neighbours' states, so its weight in the filled states can be too high.", "The remaining notes are on the crystal's structure and ground state.", "The gap of a halide in r²SCAN+rVV10 is typically 25 to 35% too narrow, by our tests."], "caution": "The crystal's structure or ground state is in some doubt; see the notes after the results.", "values": {"filled_shells": {"K 3p": {"electrons_per_atom": 6.0, "centre_eV": -10.82, "lower_mark_eV": -10.9, "upper_mark_eV": -10.8}, "Y 4d": {"electrons_per_atom": 1.6, "centre_eV": null, "lower_mark_eV": null, "upper_mark_eV": -0.9}, "Cl 3p": {"electrons_per_atom": 5.6, "centre_eV": -0.82, "lower_mark_eV": -1.8, "upper_mark_eV": -0.1}}, "shares_within_0.3_eV_of_the_valence_band_top_percent": {"Cl 3p": 99, "the rest": 1}, "shares_within_0.3_eV_of_the_conduction_band_bottom_percent": {"Y 4d": 81, "Cl 3p": 10, "the rest": 9}, "shares_of_the_highest_filled_state_percent": {"Cl 3p": 99, "the rest": 1}, "shares_of_the_lowest_empty_state_percent": {"Y 4d": 79, "Cl 3p": 10, "the rest": 11}}, "structure": {"cell": {"a": 7.093, "b": 7.534, "c": 12.394, "beta": 124.11}, "sites": [["K", "4e", 0.2224, 0.0764, 0.7487], ["Na", "2a", 0, 0, 0], ["Y", "2d", 0.5, 0, 0.5], ["Cl", "4e", 0.147, 0.1896, 0.4497], ["Cl", "4e", 0.2637, 0.7049, 0.4479], ["Cl", "4e", 0.3572, 0.0272, 0.2542]], "relaxed_in": "r²SCAN+rVV10", "starting_structure": "a calculated one from the Alexandria database"}, "ground_state": {"method": "r²SCAN+rVV10", "program": "our DFT code", "energy_above_hull_meV_per_atom": 12, "magnetic_order": "none"}, "notes_on_the_results": {"notes": ["Part of Y 4d lies far down, among the s bands, which pull its lower mark down to −13.0 eV, and can pull its centre too, which comes out at −2.96 eV, so neither is given as a value.", "The highest energy at which K 3p holds most of the states is −10.72 eV, and the next band begins 8.35 eV above that.", "The remaining notes are on the crystal's structure and ground state.", "Learned potentials relaxed some other structures of this formula and put them higher, and DFT didn't calculate them, so one may still be lower."]}, "run_times": {"this_property": ["Our DFT code, r²SCAN+rVV10 single point with density of states (20 atoms, 48 k-points, 384-point k-mesh for the density of states): 94 s on 16 vCPUs (Intel Xeon)."]}}